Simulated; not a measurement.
{"formula": "Ca5CrN5", "space_group": "C2/m", "property": "electric field gradients and quadrupole couplings", "method": {"name": "r²SCAN", "program": "dft", "known_error": "In our tests on 74 crystals, 83 quadrupole couplings of various elements lay typically 10% from the measured ones, and within 25% four times in five, though small ones can be far off."}, "notes": ["The gradients are for atoms at rest. Vzz is the tensor's principal value of largest size. A coupling is the size of eQVzz/h, for the isotope's tabulated quadrupole moment Q (Stone, IAEA, INDC(NDS)-0833, 2021). A site's number counts its element's sites in the structure's order."], "caution": "Some of these results are doubtful; see the notes after them.", "values": {"sites": {"Ca1": {"Vzz_1e21_V_per_m2": -6.46, "asymmetry": 0.1, "isotope": "43Ca", "quadrupole_coupling_size_MHz": 6.37, "highest_NQR_line_MHz": 1.36}, "Ca2": {"Vzz_1e21_V_per_m2": 1.66, "asymmetry": 0.57, "isotope": "43Ca", "quadrupole_coupling_size_MHz": 1.64, "highest_NQR_line_MHz": 0.34}, "Ca3": {"Vzz_1e21_V_per_m2": -5.26, "asymmetry": 0.25, "isotope": "43Ca", "quadrupole_coupling_size_MHz": 5.19, "highest_NQR_line_MHz": 1.11}, "Ca4": {"Vzz_1e21_V_per_m2": -3.84, "asymmetry": 0.7, "isotope": "43Ca", "quadrupole_coupling_size_MHz": 3.79, "highest_NQR_line_MHz": 0.771}, "Cr": {"Vzz_1e21_V_per_m2": 0.62, "asymmetry": 0.97, "isotope": "53Cr", "quadrupole_coupling_size_MHz": 2.25, "highest_NQR_line_MHz": 1.29}, "N1": {"Vzz_1e21_V_per_m2": -2.21, "asymmetry": 0.95, "Vzz_axis": "towards a neighbouring Ca", "isotope": "14N", "quadrupole_coupling_size_MHz": 1.09, "highest_NQR_line_MHz": 1.08}, "N2": {"Vzz_1e21_V_per_m2": -1.39, "asymmetry": 0.1, "Vzz_axis": "towards a neighbouring Cr", "isotope": "14N", "quadrupole_coupling_size_MHz": 0.689, "highest_NQR_line_MHz": 0.533}, "N3": {"Vzz_1e21_V_per_m2": 0.78, "asymmetry": 0.08, "Vzz_axis": "at 76° to its shortest bond (to Cr)", "isotope": "14N", "quadrupole_coupling_size_MHz": 0.386, "highest_NQR_line_MHz": 0.297}}}, "structure": {"cell": {"a": 9.488, "b": 10.662, "c": 8.393, "beta": 110.95}, "sites": [["Ca", "4i", 0.0768, 0, 0.1954], ["Ca", "4i", 0.3351, 0, 0.0071], ["Ca", "4i", 0.3923, 0, 0.6109], ["Ca", "8j", 0.1724, 0.2722, 0.7578], ["Cr", "4g", 0, 0.2436, 0], ["N", "4i", 0.3399, 0, 0.315], ["N", "8j", 0.0745, 0.3372, 0.1796], ["N", "8j", 0.1365, 0.1455, 0.9791]], "relaxed_in": "r²SCAN", "starting_structure": "a guess, made by putting other elements into another crystal's structure, and relaxing or resizing it with learned potentials"}, "ground_state": {"method": "r²SCAN", "program": "dft", "energy_above_hull_meV_per_atom": 24, "magnetic_order": "none"}, "notes_on_the_results": {"notes": ["By Löwdin's projections, N1's p orbital along the axis of Vzz holds 1.48 electrons, and the two across it 1.42 each on average; N2's p orbital along the axis of Vzz holds 1.37 electrons, and the two across it 1.40 each on average; N3's p orbital along the axis of Vzz holds 1.40 electrons, and the two across it 1.38 each on average. These counts move charge from anions to cations, so they compare only between sites with like neighbours, and to about 0.03 electron. In our tests an imbalance of under 0.2 electron followed the gradient poorly.", "Where the asymmetry is near 1, Vzz's sign and axis say little.", "The remaining notes are on the crystal's structure and ground state.", "Another structure of this formula, one built by analogy with a form of Ca₅VN₅, in space group Pbcm, lies 15 meV per atom below the crystal.", "In r²SCAN, a gap as narrow as this crystal's is often half the real one, or less."]}, "run_times": {"this_property": ["r²SCAN single point with electric field gradients (22 atoms, 96 k-points): 12 s on 16 vCPUs (AMD EPYC).", "r²SCAN single point (22 atoms, 96 k-points): 20 s on 16 vCPUs (AMD EPYC).", "Together these used 8.5 vCPU-minutes."]}}